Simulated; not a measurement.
{"series": "Reduction of Fe(III) with 1 × L, at a net charge of +2, to Fe(II), with no proton", "what_changes": "the ligand L", "about": "These values are gathered from the members' own records, and the series may have further members that aren't given here. A pair of members is compared in the methods that have both. The methods disagree on it if two put it in opposite orders, each by more than any stated margin, and it's otherwise too close to tell if one is within that margin. Signs are counted likewise. A percentage is null where the mean size is within the margin. Agreement between methods doesn't show that they're right.", "quantities": [{"quantity": "standard potential against the hydrogen electrode, in V, with 12 outer waters", "methods_and_checks": ["Single points in def2-TZVPD and SMD water, with any CCSD(T) in a local approximation (DLPNO) and near its basis limit, on B3LYP-D4's structures and vibrations of the lowest forms that a learned potential proposed, at 25 °C. Any CCSD(T) has ωB97M-V's outer waters. All methods share their arrangements, which scatter by about 6 kJ/mol a solute, so small differences between members may be chance. Against 76 potentials that were measured, or follow from measured constants, ωB97M-V's values with 12 outer waters were 0.20 V off on average (34% of their mean size), with a mean error of +0.12. The other methods' average misses were: PBE0-D3(BJ) 0.19, r²SCAN-D4 0.31, CCSD(T) 0.08 (on 12). Between like-charged cases that differ only in the ion or the ligand, the 104 changes were off by 35% of their measured mean size, and 96% of the 83 of 0.2 V or more had the right sign. Within one oxidation state, the 46 changes were off by 14% of their measured mean size, and 100% of the 35 of 0.2 V or more had the right sign. The check of ωB97M-V, whose marks were 0.3 V, 50% and 85%, was passed."], "members": [{"member": "5-aminotetrazolate", "note": "[Fe(CH₃N₅)(OH)(H₂O)₄]²⁺ + e⁻ ⇌ [Fe(CH₂N₅)(H₂O)₅]⁺.", "ωB97M-V": 0.87, "PBE0-D3(BJ)": 0.77, "r²SCAN-D4": 0.22}, {"member": "acetate", "note": "[Fe(C₂H₃O₂)(H₂O)₅]²⁺ + e⁻ ⇌ [Fe(C₂H₃O₂)(H₂O)₅]⁺.", "ωB97M-V": 1.01, "PBE0-D3(BJ)": 0.86, "r²SCAN-D4": 0.31}, {"member": "acetylacetonate", "note": "[Fe(C₅H₇O₂)(H₂O)₄]²⁺ + e⁻ ⇌ [Fe(C₅H₇O₂)(H₂O)₄]⁺.", "ωB97M-V": 0.77, "PBE0-D3(BJ)": 0.62, "r²SCAN-D4": 0.16}, {"member": "chloride", "note": "[FeCl(H₂O)₅]²⁺ + e⁻ ⇌ [FeCl(H₂O)₅]⁺.", "ωB97M-V": 0.95, "PBE0-D3(BJ)": 0.8, "r²SCAN-D4": 0.27}, {"member": "cyanide", "note": "[Fe(CN)(H₂O)₅]²⁺ + e⁻ ⇌ [Fe(CN)(H₂O)₅]⁺. Its record lists a doubt.", "ωB97M-V": 0.92, "PBE0-D3(BJ)": 0.84, "r²SCAN-D4": 0.38}, {"member": "fluoride", "note": "[FeF(H₂O)₅]²⁺ + e⁻ ⇌ [FeF(H₂O)₅]⁺.", "ωB97M-V": 1.1, "PBE0-D3(BJ)": 0.94, "r²SCAN-D4": 0.43}, {"member": "glycinate", "note": "[Fe(C₂H₅NO₂)(OH)(H₂O)₄]²⁺ + e⁻ ⇌ [Fe(C₂H₄NO₂)(H₂O)₄]⁺ + H₂O.", "ωB97M-V": 0.74, "PBE0-D3(BJ)": 0.66, "r²SCAN-D4": 0.03}, {"member": "nitrate", "note": "[Fe(NO₃)(H₂O)₅]²⁺ + e⁻ ⇌ [Fe(NO₃)(H₂O)₅]⁺.", "ωB97M-V": 0.99, "PBE0-D3(BJ)": 0.9, "r²SCAN-D4": 0.24}, {"member": "silicate", "note": "[Fe(H₃SiO₄)(H₂O)₅]²⁺ + e⁻ ⇌ [Fe(H₃SiO₄)(H₂O)₅]⁺.", "ωB97M-V": 0.72, "PBE0-D3(BJ)": 0.59, "r²SCAN-D4": 0.07}], "agreement": {"margin": 0.05, "all methods": {"on_each_member's_sign": {"agree": 8, "disagree": 0, "too_close_to_tell": 1}, "on_each_pair's_order": {"agree": 22, "disagree": 2, "too_close_to_tell": 12}}, "PBE0-D3(BJ) against ωB97M-V": {"on_each_member's_sign": {"agree": 9, "disagree": 0}, "on_each_pair's_order": {"agree": 26, "disagree": 0, "too_close_to_tell": 10}, "mean_difference": -0.121, "mean_absolute_difference_as_percent_of_the_mean_size": 13.5, "mean_absolute_difference_in_changes_between_members_as_percent_of_their_mean_size": 24.6}, "r²SCAN-D4 against ωB97M-V": {"on_each_member's_sign": {"agree": 8, "disagree": 0, "too_close_to_tell": 1}, "on_each_pair's_order": {"agree": 23, "disagree": 2, "too_close_to_tell": 11}, "mean_difference": -0.662, "mean_absolute_difference_as_percent_of_the_mean_size": 73.9, "mean_absolute_difference_in_changes_between_members_as_percent_of_their_mean_size": 44.6}}}, {"quantity": "standard potential against the hydrogen electrode, in V, with no outer waters", "methods_and_checks": ["Single points in def2-TZVPD and SMD water, with any CCSD(T) in a local approximation (DLPNO) and near its basis limit, on B3LYP-D4's structures and vibrations of the lowest forms that a learned potential proposed, at 25 °C. Each species' form was chosen by ωB97M-V, allowing for outer waters, and so needn't be its lowest without them, or in another method. Against 76 potentials that were measured, or follow from measured constants, ωB97M-V's values with no outer waters were 0.47 V off on average (83% of their mean size), with a mean error of +0.43. The other methods' average misses were: PBE0-D3(BJ) 0.36, r²SCAN-D4 0.27, LC-ωPBE-D3(BJ) 0.44, CCSD(T) 0.29 (on 12). Between like-charged cases that differ only in the ion or the ligand, the 104 changes were off by 29% of their measured mean size, and 99% of the 83 of 0.2 V or more had the right sign. Within one oxidation state, the 46 changes were off by 18% of their measured mean size, and 100% of the 35 of 0.2 V or more had the right sign. The check of ωB97M-V, whose marks were 0.3 V, 50% and 85%, was missed."], "members": [{"member": "5-aminotetrazolate", "note": "[Fe(CH₃N₅)(OH)(H₂O)₄]²⁺ + e⁻ ⇌ [Fe(CH₂N₅)(H₂O)₅]⁺.", "ωB97M-V": 1.17, "PBE0-D3(BJ)": 0.83, "r²SCAN-D4": 0.32, "LC-ωPBE-D3(BJ)": 1.06}, {"member": "acetate", "note": "[Fe(C₂H₃O₂)(H₂O)₅]²⁺ + e⁻ ⇌ [Fe(C₂H₃O₂)(H₂O)₅]⁺.", "ωB97M-V": 1.46, "PBE0-D3(BJ)": 1.14, "r²SCAN-D4": 0.62, "LC-ωPBE-D3(BJ)": 1.43}, {"member": "acetylacetonate", "note": "[Fe(C₅H₇O₂)(H₂O)₄]²⁺ + e⁻ ⇌ [Fe(C₅H₇O₂)(H₂O)₄]⁺.", "ωB97M-V": 1.26, "PBE0-D3(BJ)": 0.94, "r²SCAN-D4": 0.5, "LC-ωPBE-D3(BJ)": 1.23}, {"member": "chloride", "note": "[FeCl(H₂O)₅]²⁺ + e⁻ ⇌ [FeCl(H₂O)₅]⁺.", "ωB97M-V": 1.57, "PBE0-D3(BJ)": 1.23, "r²SCAN-D4": 0.72, "LC-ωPBE-D3(BJ)": 1.53}, {"member": "cyanide", "note": "[Fe(CN)(H₂O)₅]²⁺ + e⁻ ⇌ [Fe(CN)(H₂O)₅]⁺. Its record lists a doubt.", "ωB97M-V": 1.78, "PBE0-D3(BJ)": 1.47, "r²SCAN-D4": 1.05, "LC-ωPBE-D3(BJ)": 1.75}, {"member": "fluoride", "note": "[FeF(H₂O)₅]²⁺ + e⁻ ⇌ [FeF(H₂O)₅]⁺.", "ωB97M-V": 1.38, "PBE0-D3(BJ)": 1.09, "r²SCAN-D4": 0.61, "LC-ωPBE-D3(BJ)": 1.36}, {"member": "glycinate", "note": "[Fe(C₂H₅NO₂)(OH)(H₂O)₄]²⁺ + e⁻ ⇌ [Fe(C₂H₄NO₂)(H₂O)₄]⁺ + H₂O.", "ωB97M-V": 1.26, "PBE0-D3(BJ)": 0.93, "r²SCAN-D4": 0.34, "LC-ωPBE-D3(BJ)": 1.25}, {"member": "nitrate", "note": "[Fe(NO₃)(H₂O)₅]²⁺ + e⁻ ⇌ [Fe(NO₃)(H₂O)₅]⁺.", "ωB97M-V": 1.79, "PBE0-D3(BJ)": 1.51, "r²SCAN-D4": 0.9, "LC-ωPBE-D3(BJ)": 1.8}, {"member": "silicate", "note": "[Fe(H₃SiO₄)(H₂O)₅]²⁺ + e⁻ ⇌ [Fe(H₃SiO₄)(H₂O)₅]⁺.", "ωB97M-V": 1.23, "PBE0-D3(BJ)": 0.91, "r²SCAN-D4": 0.43, "LC-ωPBE-D3(BJ)": 1.18}], "agreement": {"margin": 0.05, "all methods": {"on_each_member's_sign": {"agree": 9, "disagree": 0}, "on_each_pair's_order": {"agree": 30, "disagree": 1, "too_close_to_tell": 5}}, "PBE0-D3(BJ) against ωB97M-V": {"on_each_member's_sign": {"agree": 9, "disagree": 0}, "on_each_pair's_order": {"agree": 31, "disagree": 0, "too_close_to_tell": 5}, "mean_difference": -0.317, "mean_absolute_difference_as_percent_of_the_mean_size": 22.1, "mean_absolute_difference_in_changes_between_members_as_percent_of_their_mean_size": 8.7}, "r²SCAN-D4 against ωB97M-V": {"on_each_member's_sign": {"agree": 9, "disagree": 0}, "on_each_pair's_order": {"agree": 30, "disagree": 0, "too_close_to_tell": 6}, "mean_difference": -0.823, "mean_absolute_difference_as_percent_of_the_mean_size": 57.4, "mean_absolute_difference_in_changes_between_members_as_percent_of_their_mean_size": 27.5}, "LC-ωPBE-D3(BJ) against ωB97M-V": {"on_each_member's_sign": {"agree": 9, "disagree": 0}, "on_each_pair's_order": {"agree": 32, "disagree": 0, "too_close_to_tell": 4}, "mean_difference": -0.0344, "mean_absolute_difference_as_percent_of_the_mean_size": 2.6, "mean_absolute_difference_in_changes_between_members_as_percent_of_their_mean_size": 12.9}}}]}